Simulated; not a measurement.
{"formula": "Pd8In2Se", "space_group": "P4/mmm", "property": "phonon-limited electrical resistivity", "method": {"name": "Harmonic phonons and their coupling to the electrons by linear response in r²SCAN, without spin–orbit coupling, and then the Boltzmann equation, whose result our own script scales to the converged plasma energy", "program": "dft", "known_error": "In our tests it gave 0.35 to 1.6 times the measured resistivities of 37 compounds, and typically 0.85 times."}, "notes": ["The mesh of phonons stands for a supercell 11 Å wide. The electrons' smearing of 0.4 eV, with which the phonons were calculated, can hide a weak charge-density wave. For the sums over the Fermi surface, the phonons and their coupling were interpolated onto a much denser mesh.", "The resistivity that is given without an axis is the inverse of the conductivity's mean over directions, the mean free path is a mean too, and the plasma energy a root mean square.", "In our tests on 20 superconductors, λ in r²SCAN was typically 1.5 times the value inferred from experiment."], "structure": {"cell": {"a": 4.031, "c": 11.032}, "sites": [["Pd", "2e", 0, 0.5, 0.5], ["Pd", "2g", 0, 0, 0.3204], ["Pd", "4i", 0, 0.5, 0.1414], ["In", "2h", 0.5, 0.5, 0.3232], ["Se", "1a", 0, 0, 0]], "relaxed_in": "r²SCAN", "starting_structure": "a calculated one from the Materials Project"}, "values": {"resistivity_300K_microohm_cm": 25, "resistivity_by_axis_300K_microohm_cm": {"a": 25, "c": 25}, "resistivity_rise_300K_percent_per_K": 0.35, "resistivity_77K_microohm_cm": 4.6, "resistivity_of_8nm_wire_along_best_of_three_axes_300K_microohm_cm": 59, "current_weighted_mean_free_path_300K_nm": 15, "drude_lifetime_300K_fs": 23, "electronic_thermal_conductivity_by_wiedemann_franz_300K_W_per_m_K": 30, "plasma_energy_eV": 3.0, "plasma_energy_by_axis_eV": {"a": 3.0, "c": 2.8}, "root_mean_square_fermi_speed_1e6_m_per_s": 0.44, "states_of_both_spins_at_fermi_level_per_eV_per_atom": 0.28, "electron_phonon_coupling_lambda": 0.2, "transport_electron_phonon_coupling": 0.19, "phonon_energy_below_which_half_of_the_transport_coupling_lies_meV": 12, "phonon_energy_below_which_half_of_the_resistivity_at_77K_lies_meV": 10}, "ground_state": {"method": "r²SCAN", "program": "dft", "energy_above_hull_meV_per_atom": 0, "magnetic_order": "none"}, "notes_on_the_results": {"notes": ["In μΩ cm, the resistivity is 1207 times the transport coupling, λ_tr, over the square of the plasma energy in eV, times 0.97 for how fully 300 K excites the phonons, and times 0.95 for the rest: the current favours the states that scatter least, and the bands change within kT of the Fermi level. The rise with temperature and the value at 77 K are by Ziman's formula, which at 77 K lay 10 to 80% above the full Boltzmann equation in our tests.", "The wire is a square one along a, the best of three directions at right angles, whose walls scatter every electron diffusely. Wires in other directions may differ: in our two tests on cubic metals, they gave up to 7% more in NiAl, and about twice as much in ReO₃.", "The mean free path isn't scaled to the converged plasma energy, and its convergence with the mesh for the Fermi surface wasn't checked. With an eighth of the points on the mesh for the Fermi surface, the resistivity comes out 1% lower, and the wire's differs by under 1%. The full mesh's density of states is within 3% of the converged one. The phonons' own mesh wasn't refined. The phonons were calculated directly at none of the wavevectors that would double the primitive cell, so an instability there could be missed."]}, "run_times": {"this_property": ["r²SCAN single point, 2 runs (11 atoms): 6 s (50 k-points) and 14 s (486 k-points) on 4 vCPUs (AMD EPYC).", "r²SCAN relaxation (11 atoms, 200 k-points, 3 steps): 6 s on 16 vCPUs (Intel Xeon).", "r²SCAN DFPT electron–phonon coupling with its ground state, Boltzmann resistivity and Eliashberg equations (11 atoms, 243 k-points, 9-point q-mesh, 4,608-point fine k- and q-mesh): 22 min on 60 vCPUs (Intel Xeon).", "Together these used 22 vCPU-hours."]}}